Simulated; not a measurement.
{"series": "Hf(CH3O)(MeCp)* (MeCp is methylcyclopentadienyl, C6H7), on the clean faces of conductors", "what_changes": "the face", "about": "These values are gathered from the members' own records, and the series may have further members that aren't given here. A pair of members is compared in the methods that have both. The methods disagree on it if two put it in opposite orders, each by more than any stated margin, and it's otherwise too close to tell if one is within that margin. Signs are counted likewise. A percentage is null where the mean size is within the margin. Agreement between methods doesn't show that they're right.", "quantities": [{"quantity": "the energy of Hf(solid) + 7 CH4(g) + H2O(g) → Hf(CH3O)(MeCp)* + 10 H2(g), in eV", "methods_and_checks": ["Plane-wave PAW DFT. rev-vdW-DF2 made the structures and vibrations, from starts that learned potentials proposed, and r²SCAN+rVV10, optB88-vdW and RPBE are single points on those structures. optB88-vdW is close kin to rev-vdW-DF2, so their agreement shows little, and RPBE has no dispersion, so it binds large fragments too weakly. A star marks what is adsorbed. Each fragment is alone in its cell on a clean face, where a film that grows is crowded and rough. Energies are electronic, with no zero-point energy unless they say so. Against 9 binding energies of H, O and small molecules on Ru, Rh and Ir, derived from measurements, the mean absolute error was 0.33 eV (29% of the mean size) in rev-vdW-DF2, 0.49 (43%) in r²SCAN+rVV10, 0.33 (29%) in optB88-vdW and 0.29 (25%) in RPBE. In rev-vdW-DF2, all of them were too strong. RPBE's error is mostly that of NH₃ and two alkanes, which it binds too weakly or not at all. In rev-vdW-DF2, 7 differences between them of over 0.2 eV (0.61 on average) were 25% off, and 100% had the right sign. So rev-vdW-DF2 missed our pass mark (0.2 eV and 25%, with differences under 50% off and 85% right in sign). Trends between faces are barely tested. No measured case had a halogen, a precursor or a large ligand, or was on Mo or a compound. In all 26 whole reactions that were checked against tabulated enthalpies (of metal halides, carbonyls and RuO₄), all four methods put the way from the gaseous precursor to the film too far uphill, by a mean 1.6 to 1.9 eV a molecule (47% to 57% of the mean size). Their spread doesn't show this error, and how it's shared among the steps is unknown."], "members": [{"member": "HfN(100)", "rev-vdW-DF2": 3.83, "r²SCAN+rVV10": 4.29, "optB88-vdW": 3.5, "RPBE": 6.37}, {"member": "HfSi(210)", "rev-vdW-DF2": 3.41, "r²SCAN+rVV10": 4.06, "optB88-vdW": 3.26, "RPBE": 5.78}], "agreement": {"margin": 0.05, "all methods but RPBE": {"on_each_member's_sign": {"agree": 2, "disagree": 0}, "on_each_pair's_order": {"agree": 1, "disagree": 0}}, "all methods": {"on_each_member's_sign": {"agree": 2, "disagree": 0}, "on_each_pair's_order": {"agree": 1, "disagree": 0}}, "r²SCAN+rVV10 against rev-vdW-DF2": {"on_each_member's_sign": {"agree": 2, "disagree": 0}, "on_each_pair's_order": {"agree": 1, "disagree": 0}, "mean_difference": 0.555, "mean_absolute_difference_as_percent_of_the_mean_size": 15.3, "mean_absolute_difference_in_changes_between_members_as_percent_of_their_mean_size": 45.2}, "optB88-vdW against rev-vdW-DF2": {"on_each_member's_sign": {"agree": 2, "disagree": 0}, "on_each_pair's_order": {"agree": 1, "disagree": 0}, "mean_difference": -0.24, "mean_absolute_difference_as_percent_of_the_mean_size": 6.6, "mean_absolute_difference_in_changes_between_members_as_percent_of_their_mean_size": 42.9}, "RPBE against rev-vdW-DF2": {"on_each_member's_sign": {"agree": 2, "disagree": 0}, "on_each_pair's_order": {"agree": 1, "disagree": 0}, "mean_difference": 2.46, "mean_absolute_difference_as_percent_of_the_mean_size": 67.8, "mean_absolute_difference_in_changes_between_members_as_percent_of_their_mean_size": 40.5}}}]}